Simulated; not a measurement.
{"formula": "Sr4Zn2Ga", "space_group": "R-3m", "property": "Bader charges", "method": {"name": "r²SCAN, with Bader's analysis of the density", "program": "our DFT code", "known_error": "In our tests on over 100 crystals, our DFT code's and VASP's mean charges of an element differed by 0.01 e in the median, and by about 0.3 e at most, in perchlorates, where our DFT code's match a calculation with all the electrons."}, "notes": ["Sites are numbered by element in the order of the structure's list, and are given only where an element's atoms differ by 0.05 e or more.", "A Bader charge is not an oxidation state: in a salt it's usually smaller, and in an alloy it also counts how the atoms share the space.", "Our own script averages the atoms' charges, and gives any maximum of the density on a bond between two like atoms of a non-metal or metalloid to those atoms.", "Electrons between the atoms, as in an electride, count as an atom's unless the density has a maximum there."], "values": {"mean_charges_e": {"Sr": 1.18, "Zn": -1.57, "Ga": -1.57}, "charges_of_unlike_sites_e": {"Sr1": 1.15, "Sr2": 1.21}, "mean_basin_volumes_Å3": {"Sr": 25.4, "Zn": 47.4, "Ga": 39.7}}, "structure": {"cell": {"a": 5.493, "c": 27.083}, "sites": [["Sr", "6c", 0, 0, 0.1231], ["Sr", "6c", 0, 0, 0.3737], ["Zn", "6c", 0, 0, 0.2506], ["Ga", "3a", 0, 0, 0]], "relaxed_in": "r²SCAN", "starting_structure": "a calculated one from the Alexandria database"}, "ground_state": {"method": "r²SCAN", "program": "our DFT code", "energy_above_hull_meV_per_atom": 68, "magnetic_order": "none"}, "run_times": {"this_property": ["Our DFT code, r²SCAN single point with Bader charges (7 atoms, 400 k-points): 20 s on 4 vCPUs (AMD EPYC)."]}}